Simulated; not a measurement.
{"formula": "Cs2MgCl4", "space_group": "Pnma", "property": "lattice thermal conductivity", "of": {"temperature_K": 600}, "method": {"name": "the phonons' Boltzmann equation with three-phonon, four-phonon and isotope scattering, and wave-like tunnelling between branches, on forces from r²SCAN+rVV10", "program": "The DFT code, phono3py 4.13 and FourPhonon 1.3, with our own scripts for the force constants", "known_error": "In our tests near 300 K, some in PBEsol, crystals that were too anharmonic for this method or had imaginary modes came out at 0.3 to 4 times the measured value."}, "notes": ["An element's sites are numbered in the order in which the structure lists them.", "Wavevectors q are in the reciprocal axes of the conventional cell.", "The remaining notes are on the crystal's structure and ground state.", "A real form can lie above another if it is made at high pressure or temperature. DFT can also misrank two forms, as r²SCAN puts rutile above anatase, and hcp Co above bcc.", "The gap of a halide in r²SCAN+rVV10 is typically 25 to 35% too narrow, by our tests."], "caution": "Some of these results are doubtful; see the notes after them.", "structure": {"cell": {"a": 9.783, "b": 7.346, "c": 12.96}, "sites": [["Cs", "4c", 0.0234, 0.25, 0.1749], ["Cs", "4c", 0.3628, 0.25, 0.9046], ["Mg", "4c", 0.2673, 0.25, 0.5776], ["Cl", "4c", 0.0032, 0.25, 0.9015], ["Cl", "4c", 0.1881, 0.25, 0.4087], ["Cl", "8d", 0.1722, -0.0049, 0.6534]], "relaxed_in": "r²SCAN+rVV10", "starting_structure": "a measured one from the Crystallography Open Database"}, "values": {"conductivity_W_per_m_K": null}, "ground_state": {"method": "r²SCAN+rVV10", "program": "dft", "energy_above_hull_meV_per_atom": 30, "magnetic_order": "none"}, "notes_on_the_results": {"notes": ["The conductivity isn't settled, since in displacements as large as thermal motion's at 600 K the cubic forces are 41.1% of the harmonic ones, and we trust force constants of the lattice at rest only up to 30%. The fitted force constants give no imaginary phonon.", "Its phonons' widths are on average 56.3% of their frequencies, counting none as over 100%, where we trust this perturbation theory only up to 8%. Without four-phonon scattering, whose calculated rates are unsure once they are so high, the mean width would be 25.0%. The solution itself came to 0.18 W/(m K), as a mean over directions. That and the figures below may be far off, and count as no values. In our tests, crystals that were too anharmonic mostly came out at 0.4 to 0.9 times their measured conductivities, but CuI at 4 times. The force constants were fitted to the forces in 50 randomly displaced supercells, with Born charges found by perturbation theory with r²SCAN.", "By direction, the solution came to 0.19 W/(m K) along a, 0.18 along b and 0.18 along c.", "The heat capacity is 1.23 MJ/(m³ K). In displacements as large as classical thermal motion's, the cubic forces are 41% of the harmonic ones. The strongest bonds set that figure, which says little of a loosely held atom. Over all the modes, most of which carry little heat, the phonons' widths are on average 56.3% of their frequencies, and would be 25.0% without four-phonon scattering. Four-phonon collisions make 55% of the scattering of those that carry the heat.", "Half of the heat is carried by phonons below 21 cm⁻¹, and nine tenths below 118, in a spectrum that reaches 408 and whose widest gap runs from 161 to 269. Half is carried by free paths of over 0.49 nm, in modes that hold 0.69% of the heat capacity. Half is carried by phonons that are faster than 1.2 km/s, and half by those that live longer than 0.42 ps. These medians follow whichever modes still carry the heat, so more scattering can raise them.", "By frequency, in steps of 20 cm⁻¹ from zero, the shares of the heat are 48, 19, 10, 3, 6, 3, 1 and 5%, with 4% above 160. By branch, counted from the lowest at each wavevector, the first 6 carry 14, 31, 9, 1, 3 and 2%, and the other 78 together 39%.", "These are the 8 modes with the largest shares of the heat on this mesh of 175 wavevectors, each with its number of equivalent wavevectors, its frequency, speed and lifetime, and their joint share: branch 2 at q = (0, 0, 1/5), ×2, 8 cm⁻¹, 1.5 km/s, 9.5 ps, 8.3%; branch 2 at q = (0, 1/7, 0), ×2, 10 cm⁻¹, 1.5 km/s, 3.9 ps, 5.1%; branch 2 at q = (1/5, 1/7, 1/5), ×8, 18 cm⁻¹, 1.5 km/s, 0.95 ps, 3.7%; branch 3 at q = (0, 0, 1/5), ×2, 13 cm⁻¹, 2.3 km/s, 1.6 ps, 3.5%; branch 1 at q = (1/5, 0, 0), ×2, 10 cm⁻¹, 1.4 km/s, 2.5 ps, 3.1%; branch 2 at q = (1/5, 1/7, 0), ×4, 16 cm⁻¹, 1.6 km/s, 1.0 ps, 2.5%; branch 3 at q = (0, 1/7, 0), ×2, 18 cm⁻¹, 2.4 km/s, 0.75 ps, 2.4%; branch 2 at q = (0, 1/7, 1/5), ×4, 12 cm⁻¹, 1.5 km/s, 1.1 ps, 2.2%. The modes nearest Γ also stand for the longer waves that the mesh misses, so their shares, and those of the lowest frequencies, depend on the mesh. The four-phonon rates are sampled at random, so the lifetime and share of a mode that is scattered mostly that way can be far off.", "It would be 18% higher without four-phonon scattering, the same with one isotope of each element, and the same by relaxation times, which treat every collision as resisting the flow. Tunnelling between modes gives 90% of it, or 0.17 W/(m K), which is left out of the shares of the heat above. In grains of 100 nm, whose walls scatter every phonon, it is 0.18 W/(m K), or 100% as much. That includes 0.17 W/(m K) of tunnelling, which was calculated again with the walls' scattering added to the modes' widths. Of the heat in those grains, tunnelling aside, half is carried below 21 cm⁻¹ and nine tenths below 137, and the lowest three branches carry 53%. With tunnelling, the conductivity within such a grain is 0.19 W/(m K) along a, 0.18 along b and 0.18 along c. Tunnelling isn't calculated again for the mean values without four-phonon scattering and with one isotope of each element, but is held at 0.17 W/(m K).", "By the fitted force constants, the lowest optical mode at Γ is 22 cm⁻¹, with 72% of its kinetic energy on Cs (58% on Cs2 and 14% on Cs1) and 25% on Cl (13% on Cl3); and the lowest mode of the waves that double the cell, at q = (0, 0, 1/2), is 15 cm⁻¹, moving the atoms mostly along b, with 56% of its kinetic energy on Cs (28% on Cs2 and 27% on Cs1) and 38% on Cl (25% on Cl3). Under 40 cm⁻¹ the fit can be off by tens of cm⁻¹, and can hide a weak instability. A mode can be low because its atoms are heavy, so these shares needn't show which atom is held most loosely.", "At 600 K its phonons are strongly damped. Heat then also shifts their frequencies, which is left out, and can change the value by a third or more.", "A separate calculation of its harmonic spectrum, by frozen waves, found no imaginary mode at its own wavevectors.", "The remaining notes are on the crystal's structure and ground state.", "Another structure of this formula, one built by analogy with a form of Cs₂CaCl₄, in space group I4/mmm, lies 28 meV per atom below the crystal."]}, "run_times": {"this_property": ["Drawing of randomly displaced supercells: 2 s on 4 vCPUs (AMD EPYC).", "r²SCAN+rVV10 single point, 54 runs: from 9 s (84 atoms, 1 k-point) to 37 s (140 atoms, 2 k-points) on 16 vCPUs, summing to 17 min.", "r²SCAN DFPT permittivity and Born charges with their ground state (28 atoms, 12 k-points, further k-points of its own for the field's response): 33 s on 16 vCPUs (AMD EPYC).", "phono3py and FourPhonon, phonon Boltzmann transport with three-phonon scattering and randomly sampled four-phonon processes, after a fit of force constants to given forces (28 atoms, 175 three-phonon q-points): 6.2 min on 16 vCPUs (AMD EPYC).", "Together these used 6.3 vCPU-hours."]}}